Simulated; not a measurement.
{"formula": "HoAl3(BO3)4", "space_group": "R32", "property": "band gap", "method": {"name": "HSE06, without phonons or spin–orbit coupling", "program": "our DFT code"}, "notes": ["HSE06's band edges were sought on its k-mesh, at points where the ground state's bands lie at or near their edges, and where its own levels pointed to a narrower gap. So a place that symmetry doesn't fix is usually taken from those bands, and is only rough.", "Real 4f levels can lie within the gap, and absorb light below it.", "Coordinates of k are in the reciprocal axes of the conventional cell.", "The remaining notes are on the crystal's structure and ground state.", "Ho is calculated as trivalent, with its 4f electrons held in the core, so their moment and levels are left out. Its PAW file is pslibrary's, regenerated with an added f projector that was set by agreement with VASP."], "structure": {"cell": {"a": 9.276, "c": 7.208}, "sites": [["Ho", "3a", 0, 0, 0], ["Al", "9d", 0.5556, 0, 0], ["B", "3b", 0, 0, 0.5], ["B", "9e", 0.4433, 0, 0.5], ["O", "9e", 0.5916, 0, 0.5], ["O", "9e", 0.8512, 0, 0.5], ["O", "18f", 0.033, 0.2164, 0.1872]], "relaxed_in": "r²SCAN", "starting_structure": "a measured one from the Crystallography Open Database"}, "values": {"band_gap_eV": 7.53, "gap_type": "indirect", "valence_top_at": "zone-boundary point k = (0.5, 0.5, 0)", "conduction_bottom_at": "near k = (0.03, 0, 0.57)", "least_direct_gap_eV": 7.59, "least_direct_gap_at": "near k = (0.14, 0, 0.57)"}, "ground_state": {"method": "r²SCAN", "program": "our DFT code", "energy_above_hull_meV_per_atom": 0, "band_gap_eV": 6.3, "magnetic_order_without_4f_moments": "none"}, "notes_on_the_results": {"on_the_method": {"known_error": "In our tests on 19 crystals other than halides to which it gave over 6 eV, HSE06 missed the measured gap, mostly an edge of absorption, by 0.65 eV on average, and was usually too narrow."}}, "run_times": {"this_property": ["Our DFT code, HSE06 single point with band energies (20 atoms, 28 k-points, bands at 5 k-points): 38 s on 16 vCPUs (AMD EPYC)."]}}